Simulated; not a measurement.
{"material": "amorphous P₁₅Ge₅Te₄₅S₃₅", "nominal_atomic_percent": {"Ge": 5.0, "P": 15.0, "S": 35.0, "Te": 45.0}, "how_its_cells_were_made": "A learned potential (a NEP) cooled 6 melts of about 100 atoms (starting temperature 1200 K) at 0.7 K/ps, under 0.3 GPa, and another, PET-MAD, annealed them. VASP, in r²SCAN+rVV10 without spin, then relaxed each glass's atoms and volume at 0 K. The melts were cooled under a load, which was chosen to bring six trial glasses near their measured densities. So fast a quench leaves more disorder than a real glass has, and the composition may really crystallise or unmix.", "caution": "Some of these results are doubtful; see the notes after them.", "cell": "Number 4 of 6. One cell's values scatter about the glass's.", "atoms_in_the_cell": {"Ge": 5, "P": 16, "S": 36, "Te": 46}, "structure": {"method": "A learned potential's quench, last relaxed in r²SCAN+rVV10 by our DFT code.", "cubic_cell_side_angstrom": 14.711, "positions_angstrom": {"Ge": [[11.59, 3.59, 11.79], [11.68, 2.63, 1.93], [14.16, 2.32, 4.35], [12.41, 5.3, 3.86], [4.84, 7.06, 12.65]], "P": [[3.69, 5.94, 1.97], [8.85, 6.68, 4.55], [7.81, 8.39, 1.91], [1.64, 14.46, 4.44], [11.41, 6.87, 6.65], [5.48, 6.36, 0.67], [9.99, 1.5, 13.89], [1.46, 8.87, 8.12], [8.07, 6.9, 12.23], [12.16, 1.0, 13.76], [13.0, 8.01, 5.6], [4.36, 8.08, 8.17], [8.83, 4.65, 10.17], [12.8, 5.62, 14.12], [14.14, 6.12, 8.21], [10.07, 7.23, 14.44]], "S": [[6.4, 7.76, 11.19], [12.98, 9.87, 6.04], [12.41, 13.8, 13.96], [9.48, 6.65, 10.66], [14.49, 2.85, 6.5], [7.38, 5.52, 5.11], [5.08, 8.25, 14.58], [9.92, 8.25, 1.6], [5.8, 9.3, 7.29], [8.27, 5.04, 8.19], [14.4, 4.38, 3.46], [12.06, 1.69, 3.93], [12.68, 7.52, 3.59], [14.63, 6.79, 6.17], [5.46, 5.14, 13.69], [10.08, 3.62, 13.44], [10.97, 4.73, 2.28], [13.26, 2.3, 0.37], [10.75, 3.73, 9.74], [13.03, 5.3, 12.02], [0.93, 1.26, 3.06], [11.47, 4.93, 5.91], [3.13, 9.45, 9.31], [7.98, 8.68, 3.97], [9.0, 8.6, 13.17], [4.07, 4.08, 2.67], [12.17, 7.66, 14.26], [12.17, 7.06, 8.55], [7.4, 6.25, 1.5], [2.83, 6.87, 11.82], [2.75, 7.87, 6.74], [9.65, 7.81, 6.56], [9.89, 1.48, 1.27], [0.63, 7.28, 9.45], [2.72, 13.22, 3.33], [12.67, 1.6, 11.82]], "Te": [[6.38, 12.58, 0.55], [4.97, 1.79, 11.39], [8.77, 11.46, 7.05], [14.46, 11.23, 11.65], [0.19, 10.15, 0.99], [6.93, 13.75, 3.61], [6.86, 1.83, 3.13], [12.46, 10.75, 2.12], [1.84, 2.42, 12.06], [1.11, 14.34, 12.1], [5.05, 0.32, 7.03], [12.99, 13.38, 2.59], [7.81, 13.83, 9.21], [6.58, 11.62, 12.58], [3.82, 10.94, 12.54], [3.51, 4.17, 5.73], [4.15, 0.76, 0.26], [1.93, 0.37, 8.68], [9.68, 10.14, 9.25], [9.18, 12.6, 0.23], [9.5, 13.05, 3.04], [3.23, 11.73, 0.34], [10.11, 12.2, 11.1], [3.83, 9.88, 3.39], [3.87, 1.48, 4.95], [2.44, 2.92, 14.69], [1.14, 9.67, 3.59], [4.7, 7.31, 3.82], [9.06, 2.02, 6.03], [11.04, 12.99, 6.49], [0.43, 5.96, 0.29], [10.54, 0.62, 7.9], [1.35, 13.9, 0.06], [14.01, 13.4, 5.14], [4.95, 4.21, 9.96], [14.04, 1.16, 8.16], [7.61, 0.91, 11.34], [11.88, 10.35, 12.28], [5.0, 11.65, 6.94], [1.37, 12.39, 8.07], [1.38, 8.03, 13.51], [2.71, 3.91, 8.36], [7.06, 2.92, 7.71], [5.44, 12.34, 9.65], [6.62, 2.08, 0.43], [13.6, 12.19, 9.18]]}}, "density": {"method": "The volume that VASP's r²SCAN+rVV10 gave after the learned potential's quench.", "known_error": "It was about 4% under the measured density in 32 chalcogenide glasses and films.", "g_per_cm3": 4.11}, "thermal_conductivity": {"method": "Calculated by the harmonic theory of Allen and Feldman, in r²SCAN+rVV10 without spin, by our plane-wave PAW DFT code. That relaxed the cell's atoms again at its volume, to 0.003 eV/Å, and found its force constants by perturbation theory, at 300 eV and Γ. They were interpolated to 4×4×4 wavevectors. The long-ranged forces of the Born charges are left out in this cell, where the filled and empty levels at that k-point, which may be a defect's, lie within 0.5 eV, and the levels there are smeared by 0.05 eV. A mode's diffusivity sums its couplings to the others by the heat flux, and we gave that sum's delta function a Gaussian's standard deviation of 0.44 meV, which is four spacings of the lower half of the modes. The modes have Bose–Einstein statistics, and the structure is frozen at every temperature. Anharmonicity, the long free paths of sound waves, any electrons' heat and a film's interfaces are left out.", "known_error": "It usually reads low, and it failed its check on changes. For about 35 chalcogenide glasses and films at room temperature, it gave a median of about 0.75 of the measured value, and 0.6 to 1.15 for eight in ten. Most bulk selenides read about 0.7, as did Ge₂Sb₂Te₅, the best-measured film, while one laboratory's films and two Te-rich glasses mostly read high. It followed the changes among bulk Ge–Ga–Se glasses, but among like tellurides it did worse than assuming none. Other temperatures are unchecked, and many such glasses soften or crystallise below 600 K.", "at_300_k_w_per_m_k": 0.123, "along_x_y_and_z_at_300_k_w_per_m_k": [0.142, 0.105, 0.121], "by_temperature_w_per_m_k": {"100 K": 0.112, "150 K": 0.118, "200 K": 0.121, "250 K": 0.122, "300 K": 0.123, "400 K": 0.124, "500 K": 0.124, "600 K": 0.124}}, "notes_on_the_results": {"caution": ["Some or all of this glass's cells have partly unmixed, into domains about as wide as a cell. So the values can depend on the cell's size, and needn't be a uniform glass's. "]}, "run_times": ["r²SCAN+rVV10 relaxation, perturbation theory and Allen–Feldman sums in our DFT code (103 atoms): 887 s on 16 vCPUs (AMD EPYC)."]}